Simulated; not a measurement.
{"formula": "Ba3Pd2Ag", "space_group": "R-3c", "property": "orbital make-up of the electronic states", "method": {"name": "r²SCAN, with Löwdin's projections of the states", "program": "our DFT code", "known_error": "In our tests on 61 crystals, our DFT code and VASP agreed within 0.05 eV on a centre and 1 point on a share nine times in ten, but another choice of orbitals often changes a share by 10 to 60% of itself, and typically moves a centre by 0.1 eV, or by 0.3 for an early metal's d and 0.7 for a metal's p."}, "notes": ["Our DFT code projects the states on free atoms' orbitals, made orthogonal by Löwdin's method, and our own script averages over energy, so counts and shares are approximate.", "A shell's centre is the mean energy of the middle 80% of its filled states, over all its element's atoms, and its marks are the means around their 10% and 90% points. Its count includes its share of the bonds, so a formally empty shell has one too.", "Energies are from the Fermi level, and states are counted down to −12 eV, or −17 for Ba 5p. A shell may have gaps between its marks, so its centre is a mean and needn't be a level. Weight in a distant band can pull a mark far out, and the centre too.", "Densities of states are of both spins, and are converged to about 5%, except beside narrow peaks and in dips. Those at the Fermi level are averaged over about 0.1 eV, so beside a steep edge they take in its tail.", "The rest of the states lies in shells that aren't named, such as most elements' outer s, or in no orbital, as between the atoms. Most metals' empty p shells aren't projected on, so their neighbours' counts and shares take in part of that weight.", "The empty d shell of Ba is projected on for the shares, and not for the counts.", "The d shell of Ba is wide enough to take in part of the neighbours' states, so its weight at the Fermi level can be too high.", "These states are calculated without spin–orbit coupling, which would split Ba 5p."], "values": {"filled_shells": {"Ba 5p": {"electrons_per_atom": 6.0, "centre_eV": -14.32, "lower_mark_eV": -14.6, "upper_mark_eV": -14.1}, "Pd 4d": {"electrons_per_atom": 9.6, "centre_eV": -2.77, "lower_mark_eV": -3.4, "upper_mark_eV": -2.1}, "Ag 4d": {"electrons_per_atom": 9.9, "centre_eV": -5.18, "lower_mark_eV": -5.4, "upper_mark_eV": -4.7}}, "states_at_the_fermi_level_per_eV_per_atom": 0.61, "mean_states_per_eV_per_atom_in_ranges_from_the_fermi_level": {"−1.5 to 0 eV": 0.34, "−0.3 to 0 eV": 0.51, "0 to 0.3 eV": 0.57, "0 to 1.5 eV": 1.0}, "shares_at_the_fermi_level_percent": {"Ba 5d": 55, "Pd 4d": 6, "Ag 4d": 1, "the rest": 38}, "states_at_the_fermi_level_per_eV_per_atom_of_its_element": {"Ba 5d": 0.66, "Pd 4d": 0.11, "Ag 4d": 0.036}}, "structure": {"cell": {"a": 9.119, "c": 16.433}, "sites": [["Ba", "18e", 0.3213, 0, 0.25], ["Pd", "12c", 0, 0, 0.1662], ["Ag", "6b", 0, 0, 0]], "relaxed_in": "r²SCAN", "starting_structure": "a calculated one from the Alexandria database"}, "ground_state": {"method": "r²SCAN", "program": "our DFT code", "energy_above_hull_meV_per_atom": 27, "magnetic_order": "none"}, "notes_on_the_results": {"notes": ["Within 1.5 eV of the Fermi level the density of states, per eV and atom and averaged over about 0.1 eV, is highest (1.63) at +1.45 eV. Within 1.5 eV of the Fermi level it is lowest (0.053) at −1.45 eV."]}, "run_times": {"this_property": ["Our DFT code, r²SCAN single point with density of states, 2 runs (12 atoms, 5×5×5 k-mesh, 9×9×9 k-mesh for the density of states): 23 to 29 s each on 16 vCPUs (AMD EPYC).", "Of these, the runs added for the analysis of the shells (methods run: r²SCAN) used 6.1 vCPU-minutes.", "Of these, the runs added for the analysis of the Fermi level (methods run: r²SCAN) used 7.7 vCPU-minutes.", "A calculation may also rest on runs that weren't added for it."]}}